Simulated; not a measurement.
{"formula": "Ag2PdPt3S8", "space_group": "P2/m", "property": "effective masses", "method": {"name": "r²SCAN without spin–orbit coupling or phonons, as the bare bands' conductivity masses, averaged over each edge's carriers at 300 K", "program": "The DFT code and BoltzTraP2 26.3.1"}, "notes": ["A carrier's mass is the harmonic mean over directions.", "The distance to the next band is the least at one k-point, among the states within 0.1 eV of the edge.", "Coordinates of k are in the reciprocal axes of the conventional cell.", "The remaining notes are on the crystal's structure and ground state.", "r²SCAN puts Cu's and Ag's filled d levels too high, so such a compound's gap is typically 0.6 to 1.1 eV too narrow, and can close."], "caution": "Some of these results are doubtful; see the notes after them.", "values": {"electron_mass_mₑ": 0.41, "electron_masses_by_direction_mₑ": {"at 12° from [101]": 0.25, "along b": 0.45, "at 7° from [10−1]": 0.89}, "electron_density_of_states_mass_mₑ": 0.67, "effective_density_of_conduction_states_at_300_K_per_cm3": 1.4e+19, "conduction_bottom_at": "near k = (0.31, 0.5, 0.23)", "distance_to_the_next_conduction_band_eV": 0.33, "hole_mass_mₑ": 0.87, "hole_masses_by_direction_mₑ": {"at 16° from c": 0.43, "at 16° from the normal to the bc plane": 1.7, "along b": 1.9}, "hole_density_of_states_mass_mₑ": 1.1, "effective_density_of_valence_states_at_300_K_per_cm3": 3e+19, "valence_top_at": "zone-boundary point k = (0, 0.5, 0)", "distance_to_the_next_valence_band_eV": 0.43}, "structure": {"cell": {"a": 6.282, "b": 7.164, "c": 6.8, "beta": 117.36}, "sites": [["Ag", "2m", 0.2218, 0, 0.4051], ["Pd", "1b", 0, 0.5, 0], ["Pt", "1h", 0.5, 0.5, 0.5], ["Pt", "2j", 0.5, 0.2548, 0], ["S", "2m", 0.2536, 0, 0.7861], ["S", "2n", 0.2315, 0.5, 0.7943], ["S", "4o", 0.3005, 0.2793, 0.2251]], "relaxed_in": "r²SCAN", "starting_structure": "a calculated one, made by putting other elements into a structure from the Materials Project or the Crystallography Open Database and relaxing it with the learned potential PET-OMat"}, "ground_state": {"method": "r²SCAN", "program": "dft", "energy_above_hull_meV_per_atom": 19, "magnetic_order": "none"}, "notes_on_the_results": {"notes": ["The gap of these bands, 0.21 eV, is well under HSE06's with spin–orbit coupling, 0.76, so a light band's mass is probably too light."], "on_the_method": {"known_error": "These bands' gap is far from HSE06's, which our tests don't cover, and a light band's mass can then be off by a factor of two or more."}}, "run_times": {"this_property": ["r²SCAN single point with band energies, 6 runs (14 atoms, 96 k-points): from 13 s (bands at 64 k-points) to 37 s (bands at 278 k-points) on 16 vCPUs (AMD EPYC), summing to 2.1 min.", "r²SCAN single point with band energies (14 atoms, 96 k-points, bands at 1 k-point): 23 s on 4 vCPUs (AMD EPYC).", "BoltzTraP2, band interpolation and Boltzmann transport (14 atoms, 4 bands, 785 irreducible k-points): 38 s on 4 vCPUs (AMD EPYC).", "Together these used 38 vCPU-minutes."]}}